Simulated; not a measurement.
{"formula": "Bi2OSe2", "space_group": "Cmc2_1", "property": "effective masses", "method": {"name": "r²SCAN+rVV10 without spin–orbit coupling or phonons, as the bare bands' conductivity masses, averaged over each edge's carriers at 300 K", "program": "The DFT code and BoltzTraP2 26.3.1", "known_error": "In our tests on two lead chalcogenides, of whose gaps spin–orbit coupling takes much, masses without it were about four times the measured ones or more."}, "notes": ["A carrier's mass is the harmonic mean over directions.", "The distance to the next band is the least at one k-point, among the states within 0.1 eV of the edge.", "Coordinates of k are in the reciprocal axes of the conventional cell.", "The remaining notes are on the crystal's structure and ground state.", "Without spin–orbit coupling, the gap in r²SCAN+rVV10 of a compound of Pb, Bi or Po can be far wider than the real one, as it is in PbTe and Bi₂Te₃.", "With spin–orbit coupling a gap in r²SCAN+rVV10 is usually too narrow, so it needn't be nearer the real one than the gap without."], "caution": "Some of these results are doubtful; see the notes after them.", "structure": {"cell": {"a": 3.993, "b": 15.716, "c": 7.801}, "sites": [["Bi", "4a", 0, 0.0568, 0], ["Bi", "4a", 0, 0.3316, 0.1551], ["O", "4a", 0, 0.1012, 0.7345], ["Se", "4a", 0, 0.2946, 0.5158], ["Se", "4a", 0, 0.4493, 0.8673]], "relaxed_in": "r²SCAN+rVV10", "starting_structure": "a calculated one from the Alexandria database"}, "values": {"electron_mass_mₑ": 0.36, "electron_masses_by_direction_mₑ": {"along a": 0.24, "along b": 0.43, "along c": 0.51}, "electron_density_of_states_mass_mₑ": 0.57, "effective_density_of_conduction_states_at_300_K_per_cm3": 1.1e+19, "conduction_bottom_at": "near k = (0, 0.63, 0)", "distance_to_the_next_conduction_band_eV": 0.41, "hole_mass_mₑ": 0.67, "hole_masses_by_direction_mₑ": {"along c": 0.65, "along a": 0.65, "along b": 0.7}, "hole_density_of_states_mass_mₑ": 1.0, "effective_density_of_valence_states_at_300_K_per_cm3": 2.6e+19, "valence_top_at": "near k = (0.35, 1, 0)", "distance_to_the_next_valence_band_eV": 0.31}, "ground_state": {"method": "r²SCAN+rVV10", "program": "dft", "energy_above_hull_meV_per_atom": 70, "magnetic_order": "none"}, "notes_on_the_results": {"notes": ["Spin–orbit coupling, which is left out, takes much of HSE06's gap, so the real masses may be far from these, and even several times lighter.", "The remaining notes are on the crystal's structure and ground state.", "Another structure of this formula, one from the Materials Project in space group P4/nmm, lies 37 meV per atom below the crystal."]}, "run_times": {"this_property": ["r²SCAN+rVV10 single point with band energies, 6 runs (10 atoms, 40 k-points): from 9 s (bands at 64 k-points) to 28 s (bands at 320 k-points) on 16 vCPUs (AMD EPYC), summing to 1.9 min.", "r²SCAN+rVV10 single point with band energies (10 atoms, 40 k-points, bands at 2 k-points): 11 s on 4 vCPUs (AMD EPYC).", "BoltzTraP2, band interpolation and Boltzmann transport (10 atoms, 4 bands, 798 irreducible k-points): 38 s on 4 vCPUs (AMD EPYC).", "Together these used 34 vCPU-minutes."]}}